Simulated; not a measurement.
{"formula": "TaV2Se4S2", "space_group": "P3m1", "property": "band gap", "method": {"name": "HSE06, without phonons or spin–orbit coupling", "program": "dft", "known_error": "In our tests HSE06 left no gap in two magnets that are measured to have one of about 1 eV or more."}, "notes": ["The calculation keeps the crystal's symmetry, so it could miss a gap that needs orbitals or charges to order, or atoms to pair.", "Spin–orbit coupling, which is left out, can open a gap in a partly filled 4d or 5d shell.", "The remaining notes are on the crystal's structure and ground state.", "Without a U, r²SCAN+rVV10 can turn an insulating sulfide or selenide with moments into a metal, as r²SCAN did GaV₄S₈ in our tests, though most such metals had no gap in HSE06 either.", "r²SCAN+rVV10 can give a metal moments that are too large, or that the real one lacks, and can choose the wrong order."], "caution": "The crystal's structure or ground state is in some doubt; see the notes after the results.", "values": {"band_gap_eV": 0.0}, "structure": {"cell": {"a": 3.33, "c": 19.511}, "sites": [["Ta", "1a", 0, 0, 0], ["V", "1a", 0, 0, 0.3485], ["V", "1b", "1/3", "2/3", 0.6772], ["Se", "1a", 0, 0, 0.596], ["Se", "1a", 0, 0, 0.7582], ["Se", "1b", "1/3", "2/3", 0.2674], ["Se", "1b", "1/3", "2/3", 0.4296], ["S", "1b", "1/3", "2/3", 0.0797], ["S", "1b", "1/3", "2/3", 0.9202]], "relaxed_in": "r²SCAN+rVV10", "starting_structure": "a calculated one from the Alexandria database"}, "ground_state": {"method": "r²SCAN+rVV10", "program": "dft", "energy_above_hull_meV_per_atom": 34, "band_gap_eV": 0.0, "band_gap_with_spin_orbit_eV": 0.0, "magnetic_order": "ferrimagnetic", "kind_of_order_is_decided_in_this_method": false}, "notes_on_the_results": {"notes": ["It isn't counted as a half-metal in HSE06: the minority spin has a gap of 0.27 eV, but the Fermi level lies at or beyond its upper edge.", "The remaining notes are on the crystal's structure and ground state.", "The magnetic order is undecided, since the lowest states are too close to rank with confidence."]}, "run_times": {"this_property": ["HSE06 single point with band energies (9 atoms, 144 k-points, bands at 5 k-points, spin-polarised): 2.0 min on 16 vCPUs (AMD EPYC).", "HSE06 single point with band energies (9 atoms, 144 k-points, bands at 5 k-points, spin-polarised): 2.1 min on 32 vCPUs (AMD EPYC).", "PBEsol+U single point, 2 runs (9 atoms, 25 k-points, spin-polarised): 16 to 30 s each on 4 vCPUs (AMD EPYC).", "PBEsol+U search for the lowest filling of the orbitals (9 atoms, 25 k-points, spin-polarised, light settings): 2.6 min on 4 vCPUs (AMD EPYC).", "PBEsol+U single point (9 atoms, 25 k-points, spin-polarised): 23 s on 4 vCPUs (AMD EPYC).", "Together these used 1.9 vCPU-hours."]}}